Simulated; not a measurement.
{"formula": "EuBi2S4", "space_group": "Pnma", "property": "surface energy and work function", "of": {"face": "(1 0 1)", "terminations": ["Bi, with S at 0.60 Å and 2 S at 0.91 Å beneath it as cut", "S, with Eu at 0.61 Å beneath it as cut"]}, "method": {"name": "r²SCAN on a slab", "program": "dft", "known_error": "In our r²SCAN tests on four faces of Fe and Ni, work functions were 0.25 to 1.0 eV too low, and Fe's mean surface energy matched measurement; other magnets' are untested."}, "notes": ["The slab was started in the crystal's magnetic order, and no other was tried at the face.", "The surface stress is rough: in our test on one face of a metal, it went from 0.8 to 1.9 N/m with the mesh and the thickness.", "The moments are sizes, for each element's outermost atoms, however deep those lie. Each is within a sphere whose radius is about 0.4 of its atom's shortest bond, so a change in that bond at the face changes the value by that alone.", "The cut breaks 7.9 Bi–S (2.63 to 3.03 Å) and 7.9 Eu–S (3.04 to 3.49 Å) bonds per nm², for the two new faces together.", "The slab's two sides differ, so its energy and stress are their means, and any pair of numbers is in the order of the terminations.", "The slab is bare and stoichiometric. A learned potential (PET-OMat) chose its cut and starting positions, from which r²SCAN relaxed it, with its middle held. A reconstruction may have been missed, and no other thickness was tried.", "The values leave out spin–orbit coupling.", "The remaining notes are on the crystal's structure and ground state.", "r²SCAN can make the volume of a compound of divalent Eu 5% too small.", "r²SCAN puts europium's filled 4f states too high, so the real gap may be much wider than r²SCAN's.", "r²SCAN can choose the wrong magnetic order, or give one to a crystal that really has none."], "caution": "The crystal's structure or ground state is in some doubt; see the notes after the results.", "structure": {"cell": {"a": 11.653, "b": 4.082, "c": 14.579}, "sites": [["Eu", "4c", 0.2319, 0.25, 0.1533], ["Bi", "4c", 0.3878, 0.25, 0.405], ["Bi", "4c", 0.4356, 0.25, 0.8916], ["S", "4c", 0.1755, 0.25, 0.514], ["S", "4c", 0.2409, 0.25, 0.8005], ["S", "4c", 0.4448, 0.25, 0.59], ["S", "4c", 0.4847, 0.25, 0.2118]], "relaxed_in": "r²SCAN", "starting_structure": "a calculated one from the Materials Project", "slab": {"atoms": 56, "thickness_A": 18.2, "surface_cell": {"a": 4.08, "b": 18.66, "gamma": 90.0}}}, "values": {"mean_surface_energy_J_per_m2": 0.47, "work_function_eV": [3.78, 4.57], "mean_tensile_surface_stress_averaged_over_directions_N_per_m": 0.3, "outer_atoms_move_out_from_slab_middle_A": [{"Bi": -0.52}, {"S": 0.07}], "moment_within_spheres_of_topmost_atoms_μB": [{"Eu": 6.77}, {"Eu": 6.68}], "their_moment_within_spheres_in_the_crystal_μB": [{"Eu": 6.81}, {"Eu": 6.81}]}, "ground_state": {"method": "r²SCAN", "program": "dft", "energy_above_hull_meV_per_atom": 20, "magnetic_order": "ferromagnetic", "kind_of_order_is_decided_in_this_method": false}, "notes_on_the_results": {"notes": ["Another cut of this face gives 0.51 J/m².", "The remaining notes are on the crystal's structure and ground state.", "Learned potentials relaxed some other structures of this formula and put them higher, and DFT didn't calculate them, so one may still be lower.", "The magnetic order is undecided, since the lowest states are too close to rank with confidence."]}, "run_times": {"this_property": ["The learned potential PET-OMat, first guess at the structure, which DFT may not use (28 atoms): 10 s on 4 vCPUs (Intel Xeon).", "The learned potential PET-OMat, screening and relaxations of candidate slabs, 4 runs: from 73 s (at most 96 atoms, 1 face) to 5.3 min (at most 96 atoms, 12 faces) on 16 vCPUs (Intel Xeon), summing to 11 min.", "r²SCAN relaxation in a fixed cell, 5 runs (spin-polarised, cell with vacuum): from 1.8 min (56 atoms, 18 k-points, 7 steps) to 13 min (56 atoms, 18 k-points, 8 steps) on 16 vCPUs, summing to 25 min.", "r²SCAN single point, 8 runs (spin-polarised): from 1.8 min (28 atoms, 70 k-points, cell with vacuum) to 5.5 min (56 atoms, 42 k-points, cell with vacuum) on 16 vCPUs (Intel Xeon), summing to 27 min.", "Together these used 17 vCPU-hours.", "These runs were for 5 cuts of its faces together."]}}